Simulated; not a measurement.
{"formula": "Ca2Ag4InGa3", "space_group": "P-4m2", "property": "plasma frequency and Fermi velocity", "method": {"name": "r²SCAN", "program": "The DFT code and BoltzTraP2 26.3.1", "known_error": "In our tests on 28 metals, its plasma frequencies missed the measured ones by 13% in the median and were mostly too high, most of all in the magnets Fe and FeSn, at 1.7 and 2.6 times the measured."}, "notes": ["BoltzTraP2 interpolated the bands from 4125 irreducible k-points. The sums over the Fermi surface are at 300 K, without spin–orbit coupling. The plasma frequency is Drude's, unscreened. All electrons are taken to have one mean free path λ, which isn't calculated. Correlations that make electrons heavier are left out."], "values": {"plasma_frequency_eV": 6.09, "rms_fermi_velocity_1e5_m_per_s": 7.98, "resistivity_times_mean_free_path_1e-16_ohm_m2": 10.9, "lowest_plasma_frequency_eV": 5.42, "highest_plasma_frequency_eV": 6.4, "resistivity_times_mean_free_path_along_best_axis_1e-16_ohm_m2": 9.84, "resistivity_times_mean_free_path_along_worst_axis_1e-16_ohm_m2": 14.1}, "structure": {"cell": {"a": 4.342, "c": 11.33}, "sites": [["Ca", "2g", 0, 0.5, 0.2405], ["Ag", "1a", 0, 0, 0], ["Ag", "1b", 0.5, 0.5, 0], ["Ag", "2g", 0, 0.5, 0.6486], ["In", "1c", 0.5, 0.5, 0.5], ["Ga", "1d", 0, 0, 0.5], ["Ga", "2g", 0, 0.5, 0.8708]], "relaxed_in": "r²SCAN", "starting_structure": "a calculated one from the Alexandria database"}, "ground_state": {"method": "r²SCAN", "program": "dft", "energy_above_hull_meV_per_atom": 74, "magnetic_order": "none"}, "notes_on_the_results": {"notes": ["The plasma frequency is 6.40 eV in the ab plane and 5.42 along c, with a root mean square of 6.09. On their own k-mesh, these sums have 0.48 states per eV and atom at the Fermi level.", "The resistivity times λ is 9.84 × 10⁻¹⁶ Ω m² in the ab plane and 14.1 along c, with a harmonic mean of 10.9."]}, "run_times": {"this_property": ["r²SCAN single point with band energies (10 atoms, 200 k-points, bands at 45 k-points): 27 s on 4 vCPUs (AMD EPYC).", "r²SCAN single point with band energies, 14 runs (10 atoms, 200 k-points): from 17 s (bands at 105 k-points) to 76 s (bands at 1,031 k-points) on 16 vCPUs, summing to 9.5 min.", "BoltzTraP2, band interpolation and Boltzmann transport, 5 runs (10 atoms, 9 bands): from 10 s (45 irreducible k-points) to 23 s (1,536 irreducible k-points) on 4 vCPUs (Intel Xeon), summing to 69 s.", "BoltzTraP2, band interpolation and Boltzmann transport (10 atoms, 9 bands, 4,125 irreducible k-points): 88 s on 32 vCPUs (Intel Xeon).", "Together these used 3.4 vCPU-hours."]}}